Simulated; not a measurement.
{"formula": "BaCaO2", "space_group": "Pnma", "property": "point defect", "of": {"defect": "F on O's site", "site": ["O", "4c", 0.1561, 0.25, 0.752]}, "method": {"name": "HSE06 supercell at one k-point, with the atoms held where r²SCAN left them after a search in PBEsol, and corrected for its size", "program": "VASP 6.6.1, with our DFT code for the band gap and the permittivities, and pydefect 0.10.1 for the correction"}, "notes": ["Charges from +1 to −1 were calculated, in a supercell of 64 atoms whose images lie 9.7 Å apart. There, at one mean-value k-point, away from Γ, VASP relaxed eleven defect structures with PBEsol, and then, with r²SCAN, the best at each charge that the defect held. A relaxation stops, often at its first step in the second functional, once it is predicted to gain under 4 meV more in the first or 8 meV in the second, and that gain is counted. One that runs out of steps may have up to 50 meV left. The size correction (after Kumagai and Oba) uses a static permittivity of 15.0 to 18.8 by axis. Of two sites it is on the one that is lowest at a charge of +1, by 0.28 eV in PBEsol. Its other charges were started only there, and on another site its levels may differ.", "Only the nearest neighbours are listed, so longer bonds may be left out.", "The remaining notes are on the crystal's structure and ground state.", "The gap in r²SCAN is typically 20 to 30% too narrow, by our tests."], "caution": "Some of these results are doubtful; see the notes after them.", "structure": {"cell": {"a": 6.256, "b": 3.713, "c": 12.127}, "sites": [["Ba", "4c", 0.0896, 0.25, 0.1421], ["Ca", "4c", 0.413, 0.25, 0.8926], ["O", "4c", 0.1561, 0.25, 0.752], ["O", "4c", 0.2158, 0.25, 0.4817]], "relaxed_in": "r²SCAN", "starting_structure": "a calculated one from the Materials Project"}, "values": {"host_band_gap_eV": 4.27, "stable_charges": [1, 0], "further_charges_may_be_stable": true, "transition_levels": [{"charges": "+1/0", "above_valence_band_eV": null, "below_conduction_band_eV": null}]}, "ground_state": {"method": "r²SCAN", "program": "our DFT code", "energy_above_hull_meV_per_atom": 59, "magnetic_order": "none"}, "notes_on_the_results": {"notes": ["VASP then ran HSE06 on two of the defect's structures and on the perfect cell, with the atoms held. Those are the states that were stable in r²SCAN or might become so, and the hybrid hasn't tested any other charge. The valence-band top is the perfect cell's highest level, moved by r²SCAN's step from its k-point to the true top, and the gap of 4.3 eV is HSE06's by our DFT code.", "As the Fermi level rises through the gap, the defect's charge goes from +1 to 0. (+1/0) isn't settled: at a charge of 0, the search for a trapped electron found only one that has at most a quarter of its orbital on any one atom, and whose depth this method can't give. It isn't known whether the defect can turn negative.", "Counting from the valence-band top, the study from r²SCAN's energies, in the same gap, has (+1/0) not settled.", "At a charge of +1, it has 2 Ca at 2.39 to 2.43 Å and 4 Ba at 2.84 to 2.87 Å, where O had 2 Ca at 2.33 Å and 4 Ba at 2.73 to 2.78 Å.", "In HSE06 some of the charge is in a band at a charge of 0, so that state is left out.", "At a charge of −1 the extra electrons spread widely from each of the search's usual starting structures that settled in PBEsol, whose conduction band lies too low. So four distorted starting structures were relaxed again at a k-point where that band lies 0.46 eV higher. None gave a settled structure with those electrons localised in the gap. A DX centre isn't ruled out.", "These further numbers aren't settled. A state at a charge of 0 isn't counted, since some of the charge is in a band. If it is counted, then by HSE06's own states, at +1 and 0, (+1/0) lies 0.04 eV inside the conduction band. The energy of an electron in a wide orbital depends on the cell. At its one k-point, the perfect crystal's lowest empty level lies 0.30 eV above the conduction-band bottom, and the electron gains up to 0.12 eV by exchange with itself.", "HSE06 often makes so wide a gap too narrow, by a few tenths of an eV or, in the widest, by over 2 eV, so levels may lie further from one edge or both than is given, and one just inside the true gap may be missed."], "on_the_method": {"known_error": "Twenty donors' levels were 0.13 eV from measured ones on average, but the eight deeper than 0.1 eV were 0.3 off and the worst 1.2."}}, "run_times": {"this_property": ["Our DFT code, r²SCAN single point (16 atoms, 30 k-points): 11 s on 4 vCPUs (AMD EPYC).", "Our DFT code, HSE06 single point with band energies (16 atoms, 30 k-points, bands at 1 k-point): 40 s on 16 vCPUs (AMD EPYC).", "Our DFT code, r²SCAN single point with band energies (16 atoms, 64 k-points, bands at 4 k-points): 14 s on 4 vCPUs (AMD EPYC).", "Our DFT code, r²SCAN DFPT Γ-point phonons, permittivity and Born charges with their ground state (16 atoms, 30 k-points, further k-points of its own for the field's response): 34 s on 16 vCPUs (AMD EPYC).", "pydefect, finite-size charge corrections, 14 runs: 2 to 4 s each on 4 vCPUs (AMD EPYC), summing to 35 s.", "Its runs, timed or not, include those on the perfect crystal, and the semilocal search for the defect's structures."]}}